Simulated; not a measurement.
{"formula": "C5H3N3O5", "space_group": "Pna2_1", "property": "effective masses", "method": {"name": "r²SCAN+rVV10 without spin–orbit coupling or phonons, as the bare bands' conductivity masses, averaged over each edge's carriers at 300 K", "program": "The DFT code and BoltzTraP2 26.3.1"}, "notes": ["A carrier's mass is the harmonic mean over directions.", "The distance to the next band is the least at one k-point, among the states within 0.1 eV of the edge.", "Values are capped at 50 mₑ. A heavier mass is only rough, and the interpolation's noise can make it far too light.", "Coordinates of k are in the reciprocal axes of the conventional cell.", "The remaining notes are on the crystal's structure and ground state.", "In a crystal of molecules, the gap in r²SCAN+rVV10 was typically 35 to 45% narrower than by G₀W₀ in our tests."], "values": {"electron_mass_mₑ": 5.5, "electron_masses_by_direction_mₑ": {"along c": 2.0, "along b": 21, "along a": "over 50"}, "electron_density_of_states_mass_mₑ": 13, "effective_density_of_conduction_states_at_300_K_per_cm3": 1.2e+21, "conduction_bottom_at": "near k = (0.06, 0.04, 0.46)", "distance_to_the_next_conduction_band_eV": 0.0, "hole_mass_mₑ": 4.5, "hole_masses_by_direction_mₑ": {"along c": 1.7, "along b": 14, "along a": "over 50"}, "hole_density_of_states_mass_mₑ": 7.9, "effective_density_of_valence_states_at_300_K_per_cm3": 5.6e+20, "valence_top_at": "zone-boundary point k = (0.5, 0.5, 0)", "distance_to_the_next_valence_band_eV": 0.0}, "structure": {"cell": {"a": 12.254, "b": 9.68, "c": 5.326}, "sites": [["C", "4a", 0.029, 0.2283, 0], ["C", "4a", 0.0998, 0.3384, 0.014], ["C", "4a", 0.1191, 0.1423, 0.6257], ["C", "4a", 0.1845, 0.3528, 0.841], ["C", "4a", 0.1945, 0.2567, 0.6531], ["H", "4a", 0.0121, 0.9448, 0.3176], ["H", "4a", 0.0374, 0.7874, 0.6317], ["H", "4a", 0.2413, 0.4386, 0.8536], ["O", "4a", 0.0131, 0.4082, 0.3709], ["O", "4a", 0.116, 0.054, 0.4602], ["O", "4a", 0.1534, 0.5261, 0.2461], ["O", "4a", 0.1478, 0.8624, 0.0189], ["O", "4a", 0.2178, 0.7043, 0.7817], ["N", "4a", 0.0416, 0.1367, 0.818], ["N", "4a", 0.0877, 0.4314, 0.2224], ["N", "4a", 0.2178, 0.7747, 0.9728]], "relaxed_in": "r²SCAN+rVV10", "starting_structure": "a measured one from the Crystallography Open Database"}, "ground_state": {"method": "r²SCAN+rVV10", "program": "dft", "energy_above_hull_meV_per_atom": 563, "magnetic_order": "none"}, "notes_on_the_results": {"notes": ["Electrons, whose edge lies at a point near k = (0.06, 0.04, 0.46): 2.04 mₑ along c, 21.4 along b and 87 along a, with a harmonic mean of 5.46. Their density-of-states mass, with all bands and valleys, is 13.1 mₑ. At the edge's own wavevector, the next band lies 0.02 eV higher. Among the states within 0.1 eV of the edge, that vertical distance falls to zero.", "Holes, whose edge lies at the zone-boundary point k = (0.5, 0.5, 0): 1.70 mₑ along c, 14.1 along b and 93 along a, with a harmonic mean of 4.47. Their density-of-states mass, with all bands and valleys, is 7.92 mₑ. Two bands meet at the edge, to within 5 meV.", "The remaining notes are on the crystal's structure and ground state.", "Its volume ends 7% smaller and its cell's c ends 7% shorter than in the measured structure from which it began. The calculation leaves out thermal and zero-point expansion."], "on_the_method": {"known_error": "We have no test on crystals of molecules or on bands as narrow as its electrons' and holes', whose masses depend strongly on the functional, and whose real carriers often hop as small polarons."}}, "run_times": {"this_property": ["r²SCAN+rVV10 single point with band energies, 6 runs (64 atoms, 16 k-points): from 38 s (bands at 1 k-point) to 3.7 min (bands at 320 k-points) on 16 vCPUs (Intel Xeon), summing to 13 min.", "BoltzTraP2, band interpolation and Boltzmann transport (64 atoms, 12 bands, 236 irreducible k-points): 4 s on 4 vCPUs (Intel Xeon).", "Together these used 3.4 vCPU-hours."]}}